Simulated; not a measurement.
{"formula": "C18H13BrN2O", "space_group": "P-1", "property": "effective masses", "method": {"name": "r²SCAN+rVV10 without spin–orbit coupling or phonons, as the bare bands' conductivity masses, averaged over each edge's carriers at 300 K", "program": "The DFT code and BoltzTraP2 26.3.1"}, "notes": ["A carrier's mass is the harmonic mean over directions.", "The distance to the next band is the least at one k-point, among the states within 0.1 eV of the edge.", "A density-of-states mass gives the effective density of states at 300 K, and can lie under the conductivity mass where a band isn't parabolic.", "Values are capped at 50 mₑ. A heavier mass is only rough, and the interpolation's noise can make it far too light.", "Coordinates of k are in the reciprocal axes of the conventional cell.", "The remaining notes are on the crystal's structure and ground state.", "In a crystal of molecules, the gap in r²SCAN+rVV10 was typically 35 to 45% narrower than by G₀W₀ in our tests."], "structure": {"cell": {"a": 6.058, "b": 7.143, "c": 16.456, "alpha": 85.58, "beta": 87.01, "gamma": 86.18}, "sites": [["C", "2i", 0.0216, 0.0498, 0.174], ["C", "2i", 0.1145, 0.8308, 0.6737], ["C", "2i", 0.0716, 0.2408, 0.2854], ["C", "2i", 0.1397, 0.1845, 0.2078], ["C", "2i", 0.1661, 1.0183, 0.7855], ["C", "2i", 0.2375, 0.9566, 0.7097], ["C", "2i", 0.2747, 0.425, 0.9308], ["C", "2i", 0.2711, 0.7321, 0.3368], ["C", "2i", 0.3016, 0.3972, 0.6246], ["C", "2i", 0.3192, 0.6105, 0.1969], ["C", "2i", 0.3248, 0.2661, 0.1627], ["C", "2i", 0.3477, 0.7634, 0.4124], ["C", "2i", 0.382, 0.4285, 0.6997], ["C", "2i", 0.3983, 0.7503, 0.9306], ["C", "2i", 0.4084, 0.57, 0.9033], ["C", "2i", 0.4085, 0.4388, 0.1568], ["C", "2i", 0.4051, 0.6369, 0.2798], ["C", "2i", 0.4373, 0.2996, 0.5698], ["H", "2i", 0.0751, 0.0021, 0.1149], ["H", "2i", 0.1667, 0.786, 0.6139], ["H", "2i", 0.1045, 0.784, 0.322], ["H", "2i", 0.1351, 0.447, 0.6092], ["H", "2i", 0.1383, 0.6105, 0.2025], ["H", "2i", 0.1273, 0.7786, 0.0076], ["H", "2i", 0.1664, 0.3401, 0.3134], ["H", "2i", 0.258, 0.1192, 0.8135], ["H", "2i", 0.2423, 0.8381, 0.456], ["H", "2i", 0.2766, 0.5058, 0.7425], ["H", "2i", 0.2707, 0.9778, -0.0151], ["H", "2i", 0.3863, 1.0075, 0.6788], ["H", "2i", 0.3554, 0.7341, 0.1557], ["O", "2i", 0.4431, 0.1511, 0.1083], ["N", "2i", 0.1676, 0.2998, 0.9529], ["N", "2i", 0.2722, 0.8354, 0.9878], ["Br", "2i", 0.3218, 0.2438, 0.4699]], "relaxed_in": "r²SCAN+rVV10", "starting_structure": "a measured one from the Crystallography Open Database"}, "values": {"electron_mass_mₑ": 6.2, "electron_masses_by_direction_mₑ": {"at 8° from [110]": 3.9, "at 4° from c": 8.0, "at 11° from [1−10]": 9.7}, "electron_density_of_states_mass_mₑ": 4.6, "effective_density_of_conduction_states_at_300_K_per_cm3": 2.4e+20, "conduction_bottom_at": "zone-boundary point k = (0.5, 0, 0.5)", "distance_to_the_next_conduction_band_eV": 0.02, "hole_mass_mₑ": 5.6, "hole_masses_by_direction_mₑ": {"at 6° from [1−10]": 3.3, "at 3° from [110]": 4.5, "normal to the ab plane": "over 50"}, "hole_density_of_states_mass_mₑ": 3.9, "effective_density_of_valence_states_at_300_K_per_cm3": 1.9e+20, "valence_top_at": "Γ", "distance_to_the_next_valence_band_eV": 0.05}, "ground_state": {"method": "r²SCAN+rVV10", "program": "dft", "energy_above_hull_meV_per_atom": 259, "magnetic_order": "none"}, "notes_on_the_results": {"notes": ["Holes, whose edge lies at Γ: 3.27 mₑ at 6° from [1−10], 4.52 at 3° from [110] and 110 normal to the ab plane, with a harmonic mean of 5.59. Their density-of-states mass, with all bands and valleys, is 3.86 mₑ. At the edge's own wavevector, the next band lies 0.11 eV lower. Among the states within 0.1 eV of the edge, that vertical distance falls to about 0.05 eV.", "The remaining notes are on the crystal's structure and ground state.", "Its volume ends 6% smaller than in the measured structure from which it began. The calculation leaves out thermal and zero-point expansion."], "on_the_method": {"known_error": "We have no test on crystals of molecules or on bands as narrow as its electrons' and holes', whose masses depend strongly on the functional, and whose real carriers often hop as small polarons."}}, "run_times": {"this_property": ["r²SCAN+rVV10 single point with band energies, 5 runs (70 atoms, 16 k-points): from 19 s (bands at 14 k-points) to 2.3 min (bands at 320 k-points) on 16 vCPUs, summing to 5.5 min.", "BoltzTraP2, band interpolation and Boltzmann transport (70 atoms, 8 bands, 303 irreducible k-points): 3 s on 4 vCPUs (AMD EPYC).", "Together these used 88 vCPU-minutes."]}}